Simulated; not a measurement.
{"formula": "MgZnSe2", "space_group": "Pna2_1", "property": "lattice thermal conductivity", "of": {"temperature_K": 300}, "method": {"name": "the phonons' Boltzmann equation with three-phonon, four-phonon and isotope scattering, and wave-like tunnelling between branches, on forces from r²SCAN+rVV10", "program": "The DFT code, phono3py 4.13 and FourPhonon 1.3, with our own scripts for the force constants", "known_error": "In our test of r²SCAN near 300 K on 44 crystals that are bonded in three dimensions, it lay typically 13% above single crystals' measured values and 50% above polycrystals', and one in ten was off by a factor of 2."}, "notes": ["Mg and Zn are ordered here on sites with like surroundings, over which a real sample may mix them at random. The conductivity is the ordered model's. Scattering by disorder is left out, so the disordered alloy's may be several times lower, above all where it mixes unlike masses.", "The conductivity is a mean over directions, for the perfect lattice as it is at 0 K, whether or not that survives to this temperature.", "The force constants were fitted to the forces in 86 randomly displaced supercells, with Born charges found by perturbation theory with r²SCAN.", "The strongest bonds set the cubic forces' share, which says little of a loosely held atom.", "The carriers' medians are weighted by the heat that each mode carries, and that of the free path needn't be the product of the other two. These medians follow whichever modes still carry the heat, so more scattering can raise them.", "Branches are counted from the lowest at each wavevector.", "The phonons' mesh has 441 wavevectors, and a listed mode's share of the heat is that of all its equivalent wavevectors together. The modes nearest Γ also stand for the longer waves that the mesh misses, so their shares, and those of the lowest frequencies, depend on the mesh. The four-phonon rates are sampled at random, so the lifetime and share of a mode that is scattered mostly that way can be far off.", "Tunnelling between branches is in the conductivity, and is left out of the shares of the heat and of the medians.", "An element's sites are numbered in the order in which the structure lists them.", "Wavevectors q are in the reciprocal axes of the conventional cell.", "The remaining notes are on the crystal's structure and ground state.", "The gap in r²SCAN+rVV10 is typically 20 to 30% too narrow, by our tests."], "values": {"conductivity_W_per_m_K": 11, "conductivity_by_axis_W_per_m_K": {"a": 11, "b": 11, "c": 12}, "isotopically_pure_conductivity_W_per_m_K": 12, "conductivity_in_100_nm_grains_W_per_m_K": 5.1, "conductivity_by_axis_within_one_100_nm_grain_W_per_m_K": {"a": 4.8, "b": 5.0, "c": 5.4}, "frequency_below_which_heat_is_carried_in_100_nm_grains_cm-1": {"50%": 56, "90%": 111}, "percent_of_heat_by_the_lowest_three_branches_in_100_nm_grains": 48, "lattice_thermal_diffusivity_mm2_per_s": 7.0, "isochoric_heat_capacity_MJ_per_m3_K": 1.59, "heat_carriers": {"median_free_path_nm": 130, "median_speed_km_per_s": 2.1, "median_lifetime_ps": 64, "percent_of_heat_capacity_that_carries_half_the_heat": 1.0}, "frequency_below_which_heat_is_carried_cm-1": {"50%": 40, "90%": 89}, "percent_of_heat_by_frequency_cm-1": {"0 to 40": 52, "40 to 60": 24, "60 to 80": 10, "80 to 100": 7, "100 to 120": 3, "over 120": 4}, "percent_of_heat_by_branch": {"1": 24, "2": 25, "3": 23, "4": 4, "5": 2, "6": 2, "7 to 48": 20}, "modes_that_carry_the_most_heat": [{"branch": 3, "at": "q = (0, 1/7, 0)", "equivalent_wavevectors": 2, "frequency_cm-1": 26, "speed_km_per_s": 4.4, "lifetime_ps": 220, "percent_of_heat": 3.2}, {"branch": 3, "at": "q = (1/7, 1/7, 1/9)", "equivalent_wavevectors": 8, "frequency_cm-1": 46, "speed_km_per_s": 4.1, "lifetime_ps": 71, "percent_of_heat": 3.0}, {"branch": 3, "at": "q = (0, 1/7, 1/9)", "equivalent_wavevectors": 4, "frequency_cm-1": 35, "speed_km_per_s": 4.3, "lifetime_ps": 110, "percent_of_heat": 2.7}, {"branch": 3, "at": "q = (1/7, 0, 0)", "equivalent_wavevectors": 2, "frequency_cm-1": 30, "speed_km_per_s": 4.4, "lifetime_ps": 140, "percent_of_heat": 2.5}, {"branch": 3, "at": "q = (0, 0, 1/9)", "equivalent_wavevectors": 2, "frequency_cm-1": 28, "speed_km_per_s": 4.9, "lifetime_ps": 140, "percent_of_heat": 2.4}, {"branch": 3, "at": "q = (1/7, 1/7, 0)", "equivalent_wavevectors": 4, "frequency_cm-1": 40, "speed_km_per_s": 4.2, "lifetime_ps": 92, "percent_of_heat": 2.4}, {"branch": 3, "at": "q = (1/7, 0, 1/9)", "equivalent_wavevectors": 4, "frequency_cm-1": 38, "speed_km_per_s": 4.2, "lifetime_ps": 90, "percent_of_heat": 2.4}, {"branch": 2, "at": "q = (1/7, 1/7, 1/9)", "equivalent_wavevectors": 8, "frequency_cm-1": 24, "speed_km_per_s": 2.4, "lifetime_ps": 150, "percent_of_heat": 2.2}], "heat_capacity_weighted_anharmonic_linewidth_percent_of_frequency": 0.89, "cubic_forces_at_classical_thermal_displacements_percent_of_harmonic": 22, "four_phonon_percent_of_heat_carrying_phonons_scattering": 15, "tunnelling_percent_of_conductivity": 1}, "structure": {"cell": {"a": 7.081, "b": 8.201, "c": 6.677}, "sites": [["Mg", "4a", 0.0867, 0.1235, 0], ["Zn", "4a", 0.0802, 0.6258, 0.0021], ["Se", "4a", 0.0743, 0.6182, 0.3691], ["Se", "4a", 0.0912, 0.1324, 0.3847]], "relaxed_in": "r²SCAN+rVV10", "starting_structure": "a calculated one from the Alexandria database"}, "ground_state": {"method": "r²SCAN+rVV10", "program": "dft", "energy_above_hull_meV_per_atom": 24, "magnetic_order": "none"}, "notes_on_the_results": {"notes": ["The conductivity would be 19% higher without four-phonon scattering, and 1% lower in the relaxation-time approximation.", "Our own correction for the longest sound waves, which phono3py's mesh samples poorly, gives 13% of the conductivity.", "The grains' walls are taken to scatter every phonon. The conductivity in grains includes 0.16 W/(m K) of tunnelling, which was calculated again with the walls' scattering added to the modes' widths. The values by axis within one grain include tunnelling.", "By the fitted force constants, the lowest optical mode at Γ is 53 cm⁻¹, moving the atoms mostly along b, with 60% of its kinetic energy on Se (31% on Se1 and 29% on Se2) and 30% on Zn; and the lowest mode of the waves that double the cell, at q = (1/2, 0, 0), is 42 cm⁻¹, moving the atoms mostly along b, with 62% of its kinetic energy on Se (33% on Se2 and 29% on Se1) and 28% on Zn. A mode can be low because its atoms are heavy, so these shares needn't show which atom is held most loosely.", "A separate calculation of its harmonic spectrum, by frozen waves, found no imaginary mode at its own wavevectors."]}, "run_times": {"this_property": ["Drawing of randomly displaced supercells: 2 s on 4 vCPUs (AMD EPYC).", "r²SCAN+rVV10 single point, 90 runs: from 10 s (64 atoms, 4 k-points) to 52 s (80 atoms, 9 k-points) on 16 vCPUs, summing to 37 min.", "r²SCAN DFPT permittivity and Born charges with their ground state (16 atoms, 48 k-points, further k-points of its own for the field's response): 79 s on 16 vCPUs (AMD EPYC).", "phono3py and FourPhonon, phonon Boltzmann transport with three-phonon scattering and randomly sampled four-phonon processes, after a fit of force constants to given forces (16 atoms, 441 three-phonon q-points): 3.6 min on 16 vCPUs (AMD EPYC).", "Together these used 11 vCPU-hours."]}}